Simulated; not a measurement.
{"formula": "FePd14Al", "space_group": "P4/mmm", "property": "magnetocrystalline anisotropy and orbital moments", "method": {"name": "r²SCAN with spin–orbit coupling, in the projected form, by second variation, summed by tetrahedra", "program": "dft", "known_error": "On 20 ferromagnetic metals in our tests, given their measured structures and orders, it had the measured easy direction for 16 and the anisotropy constant within a factor of two for 10, but another order can reverse its sign. r²SCAN has no unique form for spins that can tilt. On 60 random magnets with small cells, in the DFT code but with smearing, older PAW data and coarser k-meshes, the spin–orbit part in its multicollinear form, which we trust less, differed from the projected form's by a median of 21%, and had the other sign for 6. In the projected form, second variation came within 10% of self-consistent runs for 56 of the 58 of those that had both."}, "notes": ["The anisotropy is for 0 K, and includes the dipolar energy. We haven't tested the orbital moments against measurements.", "An element's sites are numbered as they come in the structure.", "The remaining notes are on the crystal's structure and ground state.", "r²SCAN puts the magnetic metals Cr, Fe and Co too low in energy beside many of their compounds, so one that has been made can seem unstable, most of all where that element is among its competing phases.", "r²SCAN can give a metal moments that are too large, or that the real one lacks, and can choose the wrong order."], "values": {"anisotropy_constant_MJ_per_m3": -0.36, "anisotropy_energy_meV_per_magnetic_atom": -0.53, "easy_plane_at_right_angles_to": "c", "direction_is_clear_of_the_k_point_error": true, "field_that_turns_it_out_of_the_plane_T": 2.8, "spin_magnetisation_T": 0.32, "orbital_moments_μB": {"spins along c": {"Fe": 0.055, "Pd1": 0.029, "Pd2": 0.017, "Pd3": 0.023, "Pd4": 0.018, "Pd5": 0.026}, "spins along a": {"Fe": 0.061, "Pd1": 0.021, "Pd2": 0.007, "Pd3": 0.028, "Pd4": 0.021, "Pd5": 0.026}}}, "structure": {"cell": {"a": 5.523, "c": 7.705}, "sites": [["Fe", "1a", 0, 0, 0], ["Pd", "1b", 0, 0, 0.5], ["Pd", "1d", 0.5, 0.5, 0.5], ["Pd", "2e", 0, 0.5, 0.5], ["Pd", "2f", 0, 0.5, 0], ["Pd", "8r", 0.2501, 0.2501, 0.2416], ["Al", "1c", 0.5, 0.5, 0]], "relaxed_in": "r²SCAN", "starting_structure": "a calculated one from the Alexandria database"}, "ground_state": {"method": "r²SCAN", "program": "dft", "energy_above_hull_meV_per_atom": 22, "magnetic_order": "ferromagnetic"}, "notes_on_the_results": {"notes": ["Spin–orbit coupling is added to the collinear state by second variation. In r²SCAN the spin moments within atomic spheres are Fe 3.60, Pd1 0.13, Pd2 0.10, Pd3 0.22, Pd4 0.25, Pd5 0.24 μB.", "The spins lie in the plane at right angles to c. Along c they cost 0.53 meV per magnetic atom more, so K = −0.361 MJ/m³, to within about 0.030 from the k-points and how they are summed.", "In meV per magnetic atom, the energy along a less that along c is made of −0.46 from spin–orbit coupling in second variation with smearing, −0.06 from removing the smearing and −0.01 from the dipolar fields between the atoms (without a sample's shape). Half the change in each element's spin–orbit energy is Fe −0.17, Pd −0.22, Al +0.00. That splits what two elements cause together equally between them, and would add up to the first part if second order were exact.", "Orbital moments are means over a site's atoms, projected on orthogonalised (Löwdin) atomic orbitals, in second variation, and positive where parallel to the atom's spin.", "As a magnet it has no easy axis, and so no magnetic hardness.", "The dipolar part is summed over the spin density of the run without spin–orbit coupling. It leaves out each atom's field on itself, taking an atom to be all the points that lie nearest to it.", "In its projected form, r²SCAN sees the spin density only along the direction that is being tested, so a tilt of the spins away from that direction has no exchange field.", "The finest k-mesh has 1,960 points. The directions' energies are summed on it by tetrahedra, which have no smearing but converge more slowly with the k-mesh. The density, the spin and orbital moments and the elements' shares have a Gaussian smearing of 0.1 eV. The PAW data and the cutoff, of 561 eV, are the defaults of the DFT code."]}, "run_times": {"this_property": ["r²SCAN single point (16 atoms, 245 k-points, spin-polarised): 54 s on 8 vCPUs (Intel Xeon).", "NumPy and SciPy, dipolar sum over the spin density: 12 s on 8 vCPUs (Intel Xeon).", "r²SCAN single point with force-theorem magnetic anisotropy, continued from the converged state (16 atoms, 245 k-points, 1,960-point k-mesh for the non-self-consistent bands, spin-polarised): 16 min on 8 vCPUs (Intel Xeon).", "Together these used 2.3 vCPU-hours."]}}